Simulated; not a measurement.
{"formula": "CmTiO4", "space_group": "P2/c", "property": "relaxed structure and formation energy", "method": {"name": "r²SCAN", "program": "dft", "known_error": "On compounds of Pa to Cm in our tests, with or without rVV10, it missed over 50 measured formation enthalpies by 0.07 to 0.08 eV per atom and 147 volumes by 2.2% on average."}, "notes": ["DFT took every step of the relaxation. No distortion of lower symmetry was looked for, except any that an order of spins or orbitals brings, so the crystal may be unstable against one.", "The values with spin–orbit coupling rest on a further run, with no atom moved and the spins started along c. All the others leave it out. With Pa to Cm we haven't tested the coupling's effect on the formation energy against measurement, and it can differ much between functionals and between programs.", "The hull is built from a list of measured and predicted phases of these elements, in the same method. Most of those were relaxed by a learned potential and then loosely by DFT, which in a few left the potential's cell as it was.", "In our tests the cohesive energies of 22 transition metals missed by 0.4 eV per atom on average, and a compound carries its elements' errors in proportion.", "In our tests the cohesive energies of Th to Cm missed by up to 1 eV per atom.", "The density takes Cm's mass number as 247.", "The states at the Fermi level are averaged over about 0.1 eV.", "A label such as O1 counts that element's sites, in the structure's order.", "Our list of phases has no other structure of this formula, so none was compared.", "Nearly all the compounds of Cm from which the hull is built are copies of like elements' compounds, so a missing competing phase is likelier than usual.", "A partly filled 5f shell has several states in r²SCAN, and a calculation can end in one that is up to 0.1 eV per atom above the lowest, with another gap and another ranking of the magnetic orders.", "The moments on curium are the spins alone, without the orbital moment, which opposes the spin and is usually as large or larger. The real moments on curium, and their order, may be quite different, or they may vanish.", "Curium has no stable isotope, so this crystal is radioactive.", "Without a U, r²SCAN can turn an insulating oxide or halide with moments into a metal.", "r²SCAN can choose the wrong magnetic order in a metal."], "structure": {"cell": {"a": 5.062, "b": 5.459, "c": 5.286, "beta": 98.18}, "sites": [["Cm", "2e", 0, 0.2225, 0.25], ["Ti", "2f", 0.5, 0.6684, 0.25], ["O", "4g", 0.248, 0.0952, 0.6131], ["O", "4g", 0.2734, 0.4339, 1.0038]], "relaxed_in": "r²SCAN", "before_relaxation": {"source": "a guess, made by putting other elements into another crystal's structure, with its cell estimated from like compounds, by learned potentials and a fit to DFT's volumes", "space_group": "P2/c", "cell": {"a": 5.136, "b": 5.533, "c": 5.363, "beta": 98.13}, "sites": [["Cm", "2e", 0, 0.2347, 0.25], ["Ti", "2f", 0.5, 0.6804, 0.25], ["O", "4g", 0.2485, 0.0901, 0.606], ["O", "4g", 0.2693, 0.4366, 0.9971]]}}, "values": {"formation_energy_eV_per_atom": -3.118, "energy_above_hull_meV_per_atom": 104, "cohesive_energy_eV_per_atom": 6.42, "band_gap_eV": 0.0, "states_at_fermi_level_per_eV_per_atom": 0.34, "unenhanced_sommerfeld_coefficient_mJ_per_K2_per_mol_of_atoms": 0.8, "density_g_per_cm3": 8.24, "volume_Å3_per_atom": 12.05, "magnetic_order": "ferromagnetic", "kind_of_order_is_decided_in_this_method": true, "net_moment_μB_per_formula_unit": 6.0, "formation_energy_with_spin_orbit_eV_per_atom": -3.145, "band_gap_with_spin_orbit_eV": 0.0, "states_at_fermi_level_with_spin_orbit_per_eV_per_atom": 0.38, "dimensions_of_bonding": 3, "is_polar": false, "nearest_neighbours_Å": {"Ti–O": 1.89, "Cm–O": 2.25}, "neighbours": {"Cm": "8 O at 2.25 to 2.59 Å", "Ti": "6 O (2 at 1.89, 2 at 1.97 and 2 at 2.06 Å)", "O1": "1 Ti at 1.89 Å and 2 Cm at 2.25 and 2.32 Å", "O2": "2 Ti at 1.97 and 2.06 Å (106° apart) and 2 Cm at 2.34 and 2.59 Å"}, "shortest_distances_of_other_pairs_Å": {"Ti–Ti": 3.22, "Cm–Ti": 3.44, "Cm–Cm": 3.59}, "lowest_mixture_of_other_formulas": [{"formula": "Cm2Ti2O7", "space_group": "P2_1", "share_of_atoms": 0.917, "formation_energy_eV_per_atom": -3.513, "structure_is_by_analogy": true}, {"formula": "O2", "space_group": "C2/m", "share_of_atoms": 0.083, "formation_energy_eV_per_atom": -0.028, "structure_is_from": "the Materials Project"}], "energy_above_that_mixture_meV_per_atom": 104}, "notes_on_the_results": {"notes": ["Through its 8 O, Cm shares edges with 4 Cm and 4 Ti, and corners with 4 Ti. Through its 6 O, Ti shares edges with 4 Cm and 2 Ti, and corners with 4 Cm.", "The formation energy is relative to antiferromagnetic distorted double hcp Cm, ω-Ti (lower in r²SCAN than its usual form) and O₂ molecules.", "The relaxed crystal is itself among the listed phases, one built by analogy with a form of CeTiO₄.", "r²SCAN puts the filled 5f levels of curium too high and the empty ones too low, which can close a gap, and then makes its magnetic order unreliable."]}, "run_times": {"relaxation_and_ground_state": ["r²SCAN single point, 9 runs (12 atoms, spin-polarised): from 28 s (60 k-points) to 1.8 min (126 k-points, light settings) on 4 vCPUs (Intel Xeon), summing to 8.5 min.", "r²SCAN single point, 12 runs (spin-polarised): from 8 s (24 atoms, 63 k-points, light settings) to 2.1 min (24 atoms, 330 k-points) on 16 vCPUs, summing to 6.5 min.", "r²SCAN relaxation, 2 runs (spin-polarised): 4.4 min (24 atoms, 144 k-points, 11 steps) and 6.5 min (12 atoms, 280 k-points, 14 steps) on 16 vCPUs (Intel Xeon).", "r²SCAN single point with band energies, 2 runs (12 atoms, 660 k-points, spin-polarised): 29 s (bands at 25 k-points) and 1.7 min (bands at 434 k-points) on 16 vCPUs.", "r²SCAN single point with density of states (12 atoms, 126 k-points, 1,008-point k-mesh for the density of states, spin-polarised): 14 s on 16 vCPUs (AMD EPYC).", "r²SCAN+SOC single point with density of states (12 atoms, 126 k-points, 1,008-point k-mesh for the density of states): 3.8 min on 16 vCPUs (Intel Xeon).", "Together these used 6.8 vCPU-hours."]}}